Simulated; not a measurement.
{"material": "amorphous SiO₂/largely crystalline HfO₂ with an oxide layer of 75% W and 25% Y", "family": "dipole layers between amorphous silica and largely crystalline hafnia", "design": {"dopant": "Y", "codopant": "W", "share": 75}, "added_cations_1e14_per_cm2": {"W": 5.44, "Y": 1.81}, "method": "Learned potentials made this structure. NEP89 quenched the two films, and PET-MAD relaxed them, and then, with every mass set to 25 u, melted the middle of the stack at 5000 K, held it at 3200 K for 4.5 ps, cooled it to 1400 K in 9 ps and then to 100 K, and relaxed it. r²SCAN at 500 eV (PAW, Γ point, dipole correction) then relaxed it for up to 12 steps, towards 0.12 eV/Å. Atoms tagged 0 stayed where the potentials put them, and those tagged 2 moved as one body. The undoped stacks' and crystalline oxides' values were calculated beforehand in the DFT code, with the same PAW files. A threshold shift is the vacuum step of a blank, which is the same stack with a layer of HfO₂, less this stack's.", "check_against_measurements": "This method missed its check: for six elements, differences between mean shifts were 0.32 V off, where 0.25 was allowed and predicting no change gives 0.44. That supports a large change's direction, and not its size. The other quantities are unchecked. No measured shift was compared for W. Measured with Y alone, in other stacks: −0.14 V for 0.1 nm of its oxide, and −0.22 V for 0.7 nm (Zheng et al., IEEE Transactions on Electron Devices, 2022).", "limits": "There is no silicon channel, gate metal or fixed charge, and the layer was put at the interface by hand. The potentials have no explicit long-range electrostatics. PET-MAD's energies favour large dipoles more than r²SCAN's do, so it probably exaggerates differences between layers. The slab's free faces can set its gap. The melt's height is fixed by an assumed volume for each oxide, which the added thickness mostly repeats.", "note": "This is one small glass. Its step scatters from glass to glass by 0.6 to 1.2 V, depending on the layer, so only the mean of many is a prediction. A state's shares are as the DFT code divides it among the atoms, and another division would give other shares.", "zero_of_the_shifts": "The blank only adds HfO₂ to HfO₂, which should shift nothing, yet its vacuum step lies 0.26 ± 0.05 V from that of the stack with no layer, for an unknown cause. So the zero of these shifts is unsure by about that much, and those from the blank were mostly more negative than the measured ones. This layer's mean shift is negative from the blank and positive from the stack with no layer, so the calculation doesn't show which way it moves a threshold.", "threshold_shift_of_all_cells_V": {"mean": -0.235, "standard_error": 0.076, "cells": 127, "mean_from_the_stack_with_no_layer": 0.027}, "r2SCAN": {"vacuum_step_hafnia_less_silica_eV": -0.161, "slab_gap_eV": 2.392, "highest_filled_state_shares": {"O": 0.95, "Si": 0.0, "Hf": 0.05, "W": 0.0, "Y": 0.0}, "lowest_empty_state_shares": {"O": 0.39, "Si": 0.02, "Hf": 0.0, "W": 0.58, "Y": 0.01}, "threshold_shift_V": -1.423, "largest_force_left_eV_per_angstrom": 0.107, "dopants": {"W": {"effective_coordination_number": 4.12, "oxygen_bond_angstrom": 1.805, "share_of_its_oxygens_on_Si": 0.4, "share_of_its_oxygens_on_Hf": 0.28}, "Y": {"effective_coordination_number": 5.17, "oxygen_bond_angstrom": 2.224, "share_of_its_oxygens_on_Si": 0.64, "share_of_its_oxygens_on_Hf": 0.18}}, "Si_O_Si_bridges": 40, "oxygens_on_one_Si": 16, "O_O_bonds": 0}, "structure_from_the_learned_potentials": {"cell_angstrom": [10.5, 10.5, 30.0], "elements": "O O Si O O O O Si O O O Si O O O Si O Si Si O O O O O O O Si O Si Si O O O Si O O Si O Si O Si O O O O Si O O Si O Si O O O O Si O O Si O O Si Si O O Si Si O Si Si O O O Hf O Hf O Hf Hf Hf Hf Hf O O O O O Hf O O O O O O O Hf O Hf O Hf O Hf O O Hf O Hf O Hf O O O Hf O O O O Hf O O O O O Hf O Hf Hf O O O Hf O Hf O O O O Hf O Hf O O O O O O O O W W O O O Y W O O O O Y O O O O O W O O O O W W O", "tags": "01110110011110011111010011011001010100000110011000001100011110110000110111122212122222121112121122212221112212111122212212121121121111112222212111111111111111111111111111111", "positions_angstrom": [[8.967, 6.445, 8.166], [8.685, 10.051, 14.814], [2.743, 4.226, 11.78], [5.064, 6.845, 9.7], [9.405, 0.626, 8.052], [7.537, 7.602, 14.45], [9.138, 4.988, 10.272], [9.169, 3.607, 6.298], [5.308, 5.463, 5.339], [4.975, 7.637, 14.649], [1.044, 7.178, 17.917], [6.238, 8.122, 13.664], [5.64, 9.362, 10.433], [7.286, 8.563, 7.93], [1.901, 3.538, 7.579], [7.505, 4.842, 17.358], [8.619, 10.424, 10.548], [2.082, 4.384, 8.943], [9.736, 10.294, 9.399], [2.88, 9.652, 9.82], [4.008, 9.13, 7.419], [3.68, 4.705, 9.074], [6.119, 5.39, 7.771], [0.86, 5.498, 8.84], [2.484, 3.002, 12.764], [7.944, 1.114, 12.833], [3.455, 10.267, 8.415], [6.835, 4.081, 11.559], [1.744, 9.967, 10.944], [6.698, 5.622, 6.22], [3.082, 10.198, 5.257], [0.612, 0.244, 10.106], [2.336, 0.606, 7.591], [7.382, 0.357, 14.139], [7.866, 4.524, 5.872], [0.574, 2.357, 17.274], [9.377, 0.523, 6.426], [7.292, 7.122, 5.864], [1.704, 3.716, 5.977], [3.676, 7.601, 5.124], [1.979, 0.696, 5.996], [2.08, 0.21, 12.355], [6.354, 9.719, 13.559], [3.804, 6.419, 7.303], [4.608, 0.813, 8.937], [5.644, 4.076, 12.69], [6.548, 1.395, 10.548], [8.884, 2.026, 5.973], [8.414, 7.812, 8.841], [9.402, 3.874, 7.883], [4.685, 5.792, 8.494], [0.396, 0.261, 5.848], [1.978, 3.715, 10.42], [4.313, 4.667, 11.895], [2.661, 4.949, 5.414], [9.754, 5.168, 8.788], [0.123, 4.007, 5.615], [8.863, 2.525, 10.85], [7.994, 1.236, 11.234], [7.594, 7.544, 10.216], [9.027, 7.255, 19.013], [7.172, 8.71, 6.296], [8.497, 4.011, 11.407], [4.317, 0.876, 11.614], [8.358, 9.813, 5.927], [4.127, 9.036, 5.802], [3.829, 6.07, 5.721], [2.122, 2.226, 5.42], [6.035, 7.798, 10.603], [5.282, 0.443, 10.381], [5.762, 9.239, 5.63], [9.743, 8.716, 9.029], [7.487, 8.676, 17.212], [7.088, 3.049, 19.535], [10.108, 9.367, 17.168], [3.806, 9.317, 23.342], [0.304, 5.436, 24.822], [2.053, 1.48, 24.445], [3.976, 8.387, 19.362], [7.301, 4.073, 23.352], [5.587, 5.722, 20.724], [2.054, 6.732, 24.45], [9.044, 5.483, 22.87], [7.306, 7.881, 24.876], [9.042, 0.232, 22.858], [0.304, 7.878, 24.872], [3.866, 9.522, 21.166], [0.303, 4.07, 23.347], [0.325, 9.589, 21.187], [2.202, 1.872, 14.885], [7.215, 9.57, 21.224], [5.556, 8.202, 23.061], [5.352, 4.352, 19.301], [2.053, 5.482, 22.866], [2.101, 9.3, 19.303], [0.16, 8.527, 19.372], [7.301, 2.628, 24.874], [7.303, 9.319, 23.342], [9.05, 2.956, 23.058], [9.076, 5.733, 20.528], [9.053, 8.202, 23.058], [0.302, 9.318, 23.343], [7.298, 0.186, 24.816], [0.212, 4.313, 21.133], [7.327, 8.386, 19.56], [0.421, 1.586, 20.861], [9.049, 1.482, 24.444], [5.552, 2.956, 23.06], [2.1, 0.334, 20.728], [5.555, 5.485, 22.868], [1.161, 5.062, 16.125], [5.933, 7.464, 12.206], [0.493, 2.933, 19.298], [5.52, 1.814, 19.198], [3.805, 0.183, 24.815], [2.055, 2.953, 23.055], [0.304, 2.626, 24.867], [9.066, 0.687, 20.803], [5.551, 0.233, 22.856], [3.804, 7.877, 24.872], [7.278, 4.312, 21.194], [2.054, 8.203, 23.058], [5.572, 9.636, 19.191], [5.555, 6.732, 24.454], [7.447, 6.872, 20.996], [3.824, 2.972, 19.54], [5.551, 1.479, 24.445], [6.471, 6.036, 16.8], [3.791, 4.319, 21.265], [0.295, 0.185, 24.815], [5.548, 0.449, 20.758], [9.008, 2.33, 19.357], [1.998, 5.533, 20.795], [2.186, 4.236, 19.267], [3.568, 6.8, 20.535], [7.249, 1.608, 21.027], [7.3, 5.436, 24.832], [9.052, 6.733, 24.454], [3.8, 2.625, 24.874], [3.804, 4.069, 23.349], [2.051, 0.23, 22.862], [10.295, 4.856, 18.627], [3.803, 5.435, 24.824], [7.852, 4.979, 18.914], [3.778, 1.573, 21.035], [9.719, 7.143, 15.84], [3.735, 2.568, 17.178], [1.924, 5.591, 12.196], [2.166, 1.678, 16.685], [4.847, 6.593, 16.155], [6.796, 1.298, 15.247], [3.912, 7.508, 17.33], [1.971, 7.731, 14.112], [5.402, 2.803, 15.631], [3.384, 1.371, 13.167], [9.126, 4.31, 12.826], [2.19, 1.649, 19.076], [6.287, 4.728, 14.053], [1.224, 8.475, 11.412], [8.449, 5.622, 14.286], [0.429, 6.873, 20.627], [4.034, 5.117, 15.824], [8.814, 4.975, 16.419], [4.998, 2.687, 13.346], [5.688, 7.162, 19.286], [1.172, 7.176, 12.72], [4.189, 0.548, 14.446], [8.993, 9.799, 19.394], [10.006, 6.92, 13.145], [6.821, 3.406, 17.234], [8.86, 8.77, 16.124], [0.084, 5.884, 17.146], [2.328, 10.49, 16.856]]}, "structure_after_r2SCAN": {"cell_angstrom": [10.5, 10.5, 30.0], "elements": "O O Si O O O O Si O O O Si O O O Si O Si Si O O O O O O O Si O Si Si O O O Si O O Si O Si O Si O O O O Si O O Si O Si O O O O Si O O Si O O Si Si O O Si Si O Si Si O O O Hf O Hf O Hf Hf Hf Hf Hf O O O O O Hf O O O O O O O Hf O Hf O Hf O Hf O O Hf O Hf O Hf O O O Hf O O O O Hf O O O O O Hf O Hf Hf O O O Hf O Hf O O O O Hf O Hf O O O O O O O O W W O O O Y W O O O O Y O O O O O W O O O O W W O", "tags": "01110110011110011111010011011001010100000110011000001100011110110000110111122212122222121112121122212221112212111122212212121121121111112222212111111111111111111111111111111", "positions_angstrom": [[8.967, 6.445, 8.166], [8.664, 9.767, 14.768], [2.678, 4.144, 11.748], [5.058, 6.853, 9.665], [9.405, 0.626, 8.052], [7.46, 7.414, 14.396], [9.111, 4.927, 10.252], [9.169, 3.607, 6.298], [5.308, 5.463, 5.339], [4.868, 7.403, 14.504], [0.901, 6.637, 17.79], [6.158, 7.946, 13.615], [5.605, 9.332, 10.433], [7.286, 8.563, 7.93], [1.901, 3.538, 7.579], [7.304, 4.401, 17.21], [8.569, 10.342, 10.479], [2.076, 4.378, 8.937], [9.73, 10.266, 9.378], [2.857, 9.613, 9.79], [4.008, 9.13, 7.419], [3.665, 4.716, 9.073], [6.119, 5.39, 7.771], [0.86, 5.498, 8.84], [2.412, 2.91, 12.721], [8.013, 0.914, 12.816], [3.455, 10.267, 8.415], [6.8, 3.993, 11.538], [1.713, 9.866, 10.915], [6.698, 5.622, 6.22], [3.082, 10.198, 5.257], [0.588, 0.2, 10.123], [2.336, 0.606, 7.591], [7.408, 0.124, 14.09], [7.866, 4.524, 5.872], [0.312, 1.885, 17.074], [9.377, 0.523, 6.426], [7.292, 7.122, 5.864], [1.704, 3.716, 5.977], [3.676, 7.601, 5.124], [1.979, 0.696, 5.996], [2.039, 0.058, 12.353], [6.326, 9.54, 13.498], [3.804, 6.419, 7.303], [4.608, 0.813, 8.937], [5.568, 4.004, 12.641], [6.506, 1.335, 10.633], [8.884, 2.026, 5.973], [8.414, 7.812, 8.841], [9.402, 3.874, 7.883], [4.685, 5.792, 8.494], [0.396, 0.261, 5.848], [1.949, 3.644, 10.37], [4.246, 4.569, 11.824], [2.661, 4.949, 5.414], [9.754, 5.168, 8.788], [0.123, 4.007, 5.615], [8.817, 2.426, 10.793], [7.98, 1.133, 11.232], [7.598, 7.542, 10.209], [8.839, 6.723, 18.772], [7.172, 8.71, 6.296], [8.462, 3.909, 11.354], [4.204, 0.839, 11.554], [8.358, 9.813, 5.927], [4.127, 9.036, 5.802], [3.829, 6.07, 5.721], [2.122, 2.226, 5.42], [6.03, 7.778, 10.578], [5.239, 0.41, 10.394], [5.762, 9.239, 5.63], [9.759, 8.697, 8.98], [7.348, 8.293, 17.059], [6.875, 2.518, 19.346], [9.996, 8.909, 17.09], [3.576, 8.752, 23.132], [0.074, 4.87, 24.612], [1.823, 0.915, 24.235], [3.762, 7.843, 19.147], [7.071, 3.508, 23.142], [5.375, 5.182, 20.529], [1.824, 6.167, 24.24], [8.814, 4.918, 22.66], [7.076, 7.315, 24.666], [8.812, -0.333, 22.649], [0.074, 7.313, 24.662], [3.648, 8.962, 20.946], [0.073, 3.504, 23.137], [0.123, 9.041, 20.986], [2.08, 1.625, 14.751], [6.976, 9.026, 21.015], [5.327, 7.637, 22.851], [5.124, 3.825, 19.109], [1.823, 4.917, 22.656], [1.895, 8.789, 19.072], [-0.041, 7.999, 19.189], [7.071, 2.062, 24.664], [7.073, 8.753, 23.132], [8.82, 2.391, 22.848], [8.877, 5.21, 20.346], [8.823, 7.637, 22.848], [0.072, 8.752, 23.133], [7.068, -0.38, 24.606], [-0.011, 3.757, 20.927], [7.118, 7.856, 19.352], [0.207, 1.039, 20.664], [8.819, 0.917, 24.234], [5.322, 2.391, 22.85], [1.879, -0.213, 20.515], [5.325, 4.919, 22.658], [0.934, 4.575, 15.956], [5.9, 7.339, 12.134], [0.252, 2.409, 19.13], [5.308, 1.286, 19.002], [3.575, -0.382, 24.605], [1.825, 2.388, 22.845], [0.074, 2.061, 24.657], [8.839, 0.157, 20.617], [5.321, -0.332, 22.646], [3.574, 7.312, 24.662], [7.037, 3.766, 21.001], [1.824, 7.638, 22.848], [5.348, 9.1, 18.967], [5.325, 6.166, 24.245], [7.256, 6.344, 20.787], [3.604, 2.447, 19.35], [5.322, 0.913, 24.235], [6.287, 5.607, 16.656], [3.56, 3.774, 21.058], [0.066, -0.38, 24.605], [5.325, -0.1, 20.547], [8.784, 1.793, 19.161], [1.784, 4.997, 20.596], [1.955, 3.696, 19.07], [3.333, 6.254, 20.304], [7.022, 1.066, 20.83], [7.07, 4.871, 24.622], [8.822, 6.168, 24.244], [3.57, 2.06, 24.664], [3.574, 3.504, 23.139], [1.821, -0.335, 22.652], [10.069, 4.335, 18.458], [3.574, 4.87, 24.614], [7.626, 4.489, 18.769], [3.54, 1.018, 20.811], [9.575, 6.737, 15.724], [3.523, 2.093, 17.075], [1.856, 5.501, 12.167], [1.929, 1.251, 16.554], [4.729, 6.13, 15.853], [6.802, 1.065, 15.178], [3.806, 6.971, 17.084], [1.745, 7.622, 14.088], [5.192, 2.319, 15.583], [3.285, 1.282, 13.137], [9.12, 4.141, 12.769], [1.942, 1.119, 18.826], [6.159, 4.795, 13.939], [1.191, 8.362, 11.331], [8.345, 5.409, 14.203], [0.207, 6.33, 20.442], [3.874, 4.68, 15.491], [8.605, 4.56, 16.27], [4.938, 2.615, 13.315], [5.473, 6.635, 19.116], [1.036, 7.07, 12.647], [4.19, 0.468, 14.382], [8.776, 9.259, 19.232], [9.853, 6.806, 12.979], [6.625, 2.968, 17.094], [8.743, 8.394, 16.006], [-0.117, 5.395, 17.006], [2.033, 10.053, 16.537]]}, "run_times": ["melt and quench of 2 cells with the learned potential PET-MAD, 64 runs (173 atoms): 2,105 to 6,368 s each on 4 vCPUs (AMD EPYC, Intel Xeon).", "r²SCAN relaxation, 128 runs (173 atoms): 142 to 796 s each on 16 vCPUs (AMD EPYC, Intel Xeon).", "HSE06 single point, 4 runs (173 atoms): 520 to 941 s each on 16 vCPUs (AMD EPYC, Intel Xeon)."]}